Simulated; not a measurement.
{"formula": "PrFeGe2O7", "space_group": "P2_1/c", "property": "electric field gradients and quadrupole couplings", "method": {"name": "r²SCAN+U (U = 2.5 eV on Fe)", "program": "our DFT code", "known_error": "In our tests on 74 crystals, none a known magnet or with a U, 83 quadrupole couplings lay typically 10% from the measured ones, but small ones can be far off, and in four salts with nearly degenerate d orbitals Fe's Mössbauer splittings were mostly 1.6 to 3 times too large."}, "notes": ["The gradients are for atoms at rest. Vzz is the tensor's principal value of largest size. A coupling is the size of eQVzz/h, for the isotope's tabulated quadrupole moment Q (Stone, IAEA, INDC(NDS)-0833, 2021). A site's number counts its element's sites in the structure's order.", "The gradients are those of the magnetic state, whose order, uneven filling of the orbitals or slight distortion can give a site a gradient or an asymmetry that the structure's symmetry forbids. Where it makes a site's atoms differ, the largest is given. An NQR line leaves out the hyperfine field of that order, which would split it.", "Any hyperfine field from the 4f moments of Pr is left out.", "The remaining notes are on the crystal's structure and ground state.", "Pr is calculated as trivalent, with its 4f electrons held in the core, so their moment and levels are left out. Its PAW file is pslibrary's, regenerated with an added f projector that was set by agreement with VASP.", "Pr's filled 4f level can really lie above the anions' bands, and narrow the gap greatly.", "In our tests on oxides, the gap in r²SCAN with a U missed measured ones by 0.5 eV on average, and was about as often too wide as too narrow.", "r²SCAN+U can choose the wrong magnetic order, or give one to a crystal that really has none."], "values": {"sites": {"Pr": {"Vzz_1e21_V_per_m2": null}, "Fe": {"Vzz_1e21_V_per_m2": 5.57, "asymmetry": 0.45}, "Ge1": {"Vzz_1e21_V_per_m2": -7.41, "asymmetry": 0.8, "isotope": "73Ge", "quadrupole_coupling_size_MHz": 35.1, "highest_NQR_line_MHz": 5.54}, "Ge2": {"Vzz_1e21_V_per_m2": 8.05, "asymmetry": 0.7, "isotope": "73Ge", "quadrupole_coupling_size_MHz": 38.2, "highest_NQR_line_MHz": 6.1}, "O1": {"Vzz_1e21_V_per_m2": 8.56, "asymmetry": 0.44, "Vzz_axis": "towards a neighbouring Ge", "isotope": "17O", "quadrupole_coupling_size_MHz": 5.3, "highest_NQR_line_MHz": 1.53}, "O2": {"Vzz_1e21_V_per_m2": 10.5, "asymmetry": 0.39, "Vzz_axis": "towards a neighbouring Ge", "isotope": "17O", "quadrupole_coupling_size_MHz": 6.49, "highest_NQR_line_MHz": 1.89}, "O3": {"Vzz_1e21_V_per_m2": 9.55, "asymmetry": 0.17, "Vzz_axis": "towards a neighbouring Ge", "isotope": "17O", "quadrupole_coupling_size_MHz": 5.91, "highest_NQR_line_MHz": 1.76}, "O4": {"Vzz_1e21_V_per_m2": 10.1, "asymmetry": 0.54, "Vzz_axis": "towards a neighbouring Ge", "isotope": "17O", "quadrupole_coupling_size_MHz": 6.26, "highest_NQR_line_MHz": 1.79}, "O5": {"Vzz_1e21_V_per_m2": 9.85, "asymmetry": 0.69, "Vzz_axis": "at 23° to its shortest bond (to Ge)", "isotope": "17O", "quadrupole_coupling_size_MHz": 6.1, "highest_NQR_line_MHz": 1.7}, "O6": {"Vzz_1e21_V_per_m2": 8.47, "asymmetry": 0.11, "Vzz_axis": "towards a neighbouring Ge", "isotope": "17O", "quadrupole_coupling_size_MHz": 5.24, "highest_NQR_line_MHz": 1.57}, "O7": {"Vzz_1e21_V_per_m2": 9.27, "asymmetry": 0.64, "Vzz_axis": "towards a neighbouring Ge", "isotope": "17O", "quadrupole_coupling_size_MHz": 5.74, "highest_NQR_line_MHz": 1.61}}}, "structure": {"cell": {"a": 7.285, "b": 6.654, "c": 13.047, "beta": 117.31}, "sites": [["Pr", "4e", 0.237, 0.1471, 0.4764], ["Fe", "4e", 0.2124, 0.103, 0.7323], ["Ge", "4e", 0.2157, 0.6574, 0.4603], ["Ge", "4e", 0.2959, 0.5898, 0.72], ["O", "4e", 0.0091, 0.668, 0.9228], ["O", "4e", 0.1532, 0.6872, 0.1858], ["O", "4e", 0.2071, 0.0455, 0.8741], ["O", "4e", 0.2172, 0.1064, 0.2795], ["O", "4e", 0.2519, 0.5033, 0.5795], ["O", "4e", 0.4099, 0.6761, 0.9843], ["O", "4e", 0.4369, 0.1263, 0.6963]], "relaxed_in": "r²SCAN+U (U = 2.5 eV on Fe)", "starting_structure": "a calculated one from the Materials Project"}, "ground_state": {"method": "r²SCAN+U", "program": "our DFT code", "energy_above_hull_meV_per_atom": 0, "magnetic_order_without_4f_moments": "antiferromagnetic"}, "notes_on_the_results": {"notes": ["In 10²¹ V/m², Vzz comes out as +4.55 (asymmetry 0.52) at Pr. That isn't given as a value, since the 4f electrons are frozen as a round shell, which leaves out their own gradient.", "By Löwdin's projections, O2's p orbital along the axis of Vzz holds 1.55 electrons, and the two across it 1.79 each on average; O4's p orbital along the axis of Vzz holds 1.54 electrons, and the two across it 1.78 each on average; O5's p orbital along the axis of Vzz holds 1.52 electrons, and the two across it 1.78 each on average. These counts move charge from anions to cations, so they compare only between sites with like neighbours, and to about 0.03 electron. In our tests such counts followed large changes of a gradient, but not always those of about 10%."]}, "run_times": {"this_property": ["Our DFT code, r²SCAN+U single point with electric field gradients (88 atoms, 36 k-points, spin-polarised): 4.0 min on 16 vCPUs (AMD EPYC).", "Our DFT code, r²SCAN+U single point (88 atoms, 36 k-points, spin-polarised): 3.5 min on 32 vCPUs (AMD EPYC).", "Together these used 2.9 vCPU-hours."]}}